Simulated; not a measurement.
{"formula": "CsInSnBr6", "space_group": "P312", "property": "orbital make-up of the electronic states", "method": {"name": "r²SCAN+rVV10, with Löwdin's projections of the states", "program": "our DFT code", "known_error": "In our tests on 61 crystals, our DFT code and VASP agreed within 0.05 eV on a centre and 1 point on a share nine times in ten, but another choice of orbitals often changes a share by 10 to 60% of itself, and typically moves a centre by 0.1 eV, or by 0.3 for an early metal's d and 0.7 for a metal's p."}, "notes": ["Our DFT code projects the states on free atoms' orbitals, made orthogonal by Löwdin's method, and our own script averages over energy, so counts and shares are approximate.", "A shell's centre is the mean energy of the middle 80% of its filled states, over all its element's atoms, and its marks are the means around their 10% and 90% points. Its count includes its share of the bonds, so a formally empty shell has one too.", "Energies are from the valence-band top, and states are counted down to −17 eV. A shell may have gaps between its marks, so its centre is a mean and needn't be a level. Weight in a distant band can pull a mark far out, and the centre too.", "The shares of the highest filled and the lowest empty state are means over any states that are degenerate with them. Those within 0.3 eV can differ, since a flatter band nearby can outweigh that state.", "The rest of the states lies in shells that aren't named, such as most elements' outer s, or in no orbital, as between the atoms. Most metals' empty p shells aren't projected on, so their neighbours' counts and shares take in part of that weight.", "The empty d shell of Cs isn't projected on, so the other atoms' shares take in part of that weight.", "These states are calculated without spin–orbit coupling, which would split Br 4p, Cs 5p, In 5p and Sn 5p.", "The remaining notes are on the crystal's structure and ground state.", "The gap of a halide in r²SCAN+rVV10 is typically 25 to 35% too narrow, by our tests."], "values": {"filled_shells": {"Cs 5p": {"electrons_per_atom": 6.0, "centre_eV": -7.42, "lower_mark_eV": -7.5, "upper_mark_eV": -7.3}, "In 5s": {"electrons_per_atom": 0.9, "centre_eV": -6.34, "lower_mark_eV": -14.4, "upper_mark_eV": -5.3}, "In 5p": {"electrons_per_atom": 1.5, "centre_eV": null, "lower_mark_eV": null, "upper_mark_eV": -3.0}, "Sn 5s": {"electrons_per_atom": 2.0, "centre_eV": -4.61, "lower_mark_eV": -6.6, "upper_mark_eV": 0.0}, "Sn 5p": {"electrons_per_atom": 1.4, "centre_eV": null, "lower_mark_eV": null, "upper_mark_eV": -2.1}, "Br 4p": {"electrons_per_atom": 5.4, "centre_eV": -2.06, "lower_mark_eV": -4.0, "upper_mark_eV": -1.1}}, "shares_within_0.3_eV_of_the_valence_band_top_percent": {"Br 4p": 70, "Sn 5s": 28, "the rest": 2}, "shares_within_0.3_eV_of_the_conduction_band_bottom_percent": {"In 5s": 48, "Br 4p": 41, "Sn 5p": 1, "the rest": 10}, "shares_of_the_highest_filled_state_percent": {"Br 4p": 70, "Sn 5s": 29, "the rest": 1}, "shares_of_the_lowest_empty_state_percent": {"In 5s": 43, "Br 4p": 35, "Sn 5s": 1, "the rest": 21}}, "structure": {"cell": {"a": 7.374, "c": 7.767}, "sites": [["Cs", "1a", 0, 0, 0], ["In", "1d", "1/3", "2/3", 0.5], ["Sn", "1f", "2/3", "1/3", 0.5], ["Br", "6l", 0.0291, 0.3828, 0.2949]], "relaxed_in": "r²SCAN+rVV10", "starting_structure": "a calculated one from the Alexandria database"}, "ground_state": {"method": "r²SCAN+rVV10", "program": "our DFT code", "energy_above_hull_meV_per_atom": 70, "magnetic_order": "none"}, "notes_on_the_results": {"notes": ["Part of In 5p lies far down, among the s bands, which pull its lower mark down to −14.5 eV, and can pull its centre too, which comes out at −7.09 eV, so neither is given as a value.", "Part of Sn 5p lies far down, among the s bands, which pull its lower mark down to −13.5 eV, and can pull its centre too, which comes out at −3.89 eV, so neither is given as a value.", "The highest energy at which Cs 5p holds most of the states is −7.34 eV, and the next band begins 0.95 eV above that."]}, "run_times": {"this_property": ["Our DFT code, r²SCAN+rVV10 single point with density of states (9 atoms, 4×4×4 k-mesh, 567-point k-mesh for the density of states): 26 s on 16 vCPUs (Intel Xeon)."]}}